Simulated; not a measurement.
{"title": "Selective deposition: binding and first reactions of MoO₂Br₂ [dibromodioxomolybdenum] on Cu₂O(100) with 5.6 bridging OH per nm² (a model of copper's native oxide)", "notation": "A star marks what is bound to the surface.", "series": [{"series": "Selective deposition: MoO₂Br₂ [dibromodioxomolybdenum] on each surface", "what_changes": "the surface"}, {"series": "Selective deposition: each precursor on Cu₂O(100) with 5.6 bridging OH per nm² (a model of copper's native oxide)", "what_changes": "the precursor"}], "method": {"slab": "The slab was cut from the bulk crystal, with 4 planes of Cu, and an H on each outer O of both sides, so that every Cu is Cu(I) with two bonds. The whole slab was relaxed, and its lower half then held. Three anneals of 1.5 ps from 550 K in r²SCAN+rVV10 found no lower form. For this record DFT relaxed all but the 56 held atoms of the slab's 120 (Cu₆₄H₁₆O₄₀), in a periodic cell of 11.96 by 11.96 Å at 90° (1.43 nm²) that is 27.5 Å high.", "dft": "Plane-wave PAW DFT, with a cutoff of 540 eV (around which the plane waves fade out), the Γ point alone, Gaussian smearing of 0.01 eV and a dipole correction. Each gas is one molecule in a box, at the same cutoff. Structures were converged on r²SCAN+rVV10's own forces, to 0.03 eV/Å unless a doubt says otherwise, by our optimiser, in which a learned potential only chooses the next point. Each energy is then a single point with a search for lower electronic states, magnetic ones included. The values in HSE06-D3(BJ), optB88-vdW and rev-vdW-DF2 are such single points on r²SCAN+rVV10's structures, and not those methods' own minima or saddles. ωB97M-V was run only where r²SCAN+rVV10 gives the slab a gap of over 1.2 eV in all the states concerned.", "search_for_poses": "Poses of the whole molecule were proposed by the learned potential PET-MAD-S 1.6.0 and another learned potential, from 208 starts and by brief heating. DFT relaxed 7 of the lowest. The bound state is the lowest that stayed whole, of those and of the reactions' own starts, and a lower one may exist.", "search_for_reactions": "The sorts of reaction were chosen by rule, from the molecule's groups and the face's sites. Each was searched with the potential PET-MAD (PET-MAD-S 1.6, learned from r²SCAN without spin), with D3(BJ) added, from many docked starts at a few sites of each kind and from the lowest poses, by climbing from half-made bonds and by driving them. A second search with a learned potential proposed further paths. DFT followed the likeliest paths of the likeliest sorts, going by their tops and by how firmly their products are held. A product is its own path's, and a lower one may lie at another site. A saddle has a negative curvature in DFT, and was followed down on both sides. No barrier was searched for between the gas, the bound state and a path's own start. A lower path, or another reaction altogether, may exist.", "warnings": "The optimiser's points go through the program's interface for dynamics, which can warn of a trajectory's energy whenever the search jumps to an unrelated structure. A real change of electronic state at a given structure shows against its single point, and is then listed as a doubt.", "states": "All of these are r²SCAN+rVV10's, unless a key names another method. An atom's number is its place in the cell, and a bonded neighbour is any atom within about 1.3 times the sum of the covalent radii, which at a saddle can be a mere contact. Energies count from the surface before the step, with any arriving gas far away. An imaginary wavenumber is from DFT's curvature along a direction that the optimiser's model gave, so its size is a lower limit. Atoms' moments are Hirshfeld's. A slab's gap and edges are those of the whole thin slab at its k-points, surface states and underside included, so they aren't the material's own. Where a molecule has no bound empty level, its LUMO is a state of its box. The dipole is the whole cell's, and is positive where its positive end is on top. Lists of vibrations hold the other atoms still, and so can give a smaller imaginary one. Positions are those of the molecule and the atoms that hold it, with the vacuum along +z."}, "known_errors": ["This method's transition states missed our check against measurements: r²SCAN+rVV10 put 18 of 19, mostly of small molecules on silicon and metals, lower against the gas than experiments do, and was off by 0.38 eV on average (76% of their mean size, or 3.7 decades in a rate at 250 °C), and rev-vdW-DF2 by 0.30 eV (59%). A second check judged r²SCAN+rVV10's mean errors by pass marks that we fixed beforehand. Its measurements are mostly of small molecules, and its desorptions mostly of weakly bound ones, near 200 K. The 55 free-energy barriers to desorption from metals were 22% off, mostly too high, which passes, but is no better than guessing one value for all (rev-vdW-DF2 was 30% off, mostly too low, and misses). Without Au and Ag r²SCAN+rVV10's error is 32%, which would miss. The 31 on bare oxides and graphite were 18% off, which passes (rev-vdW-DF2 was 29% off, and misses). The 20 prefactors of desorption were 1.5 decades off, mostly too high, which only just passes, but is no better than guessing one value for all. The 16 free-energy barriers to a first reaction on metals were 26% off, mostly too low, which misses (rev-vdW-DF2 was 26% off, mostly too low, and misses). The 14 free-energy barriers to a layer's decomposition on metals were 51% off, mostly too high, which misses, and is no better than guessing one value for all (rev-vdW-DF2 was 50% off, and misses). The worst was four times too high, in a perfect layer that left its fragments no free site, and 3 more layers gave no value. The 10 chances that a precursor reacts at a collision were 4.2 decades off, too high in 8, which misses, and is no better than guessing one value for all (rev-vdW-DF2 was 4.0 decades off, too high in 8, and misses). About half of those references are our estimates from the dose that saturates a face, whereas the calculation is for its best site. The 12 chances that H₂ or CH₄ reacts at a collision with a metal were 1.6 decades off, too high in 12, which passes (rev-vdW-DF2 was 1.0 decades off, too high in 10, and passes). The 43 full layers' densities were 27% off, which misses. On metals the outcome was right for 42 of 43 molecules that react on heating, and 18 of 27 that leave whole, which misses. Another 5 of its slowest cases hadn't ended. No rate was checked for a precursor of Mo, Ru or Hf, on a native oxide, or for any precursor on a layer.", "In r²SCAN+rVV10, 39 bound states moved by 0.02 eV on average (1% of the binding), and by 0.2 eV at most. The tops of 34 fastest reactions moved by 0.11 eV (11% of the barrier): four were lower by 0.1 to 0.5 eV, and three were higher, the worst by 0.8 and 1.2 eV. Once a slower reaction's top fell by 0.5 eV, which made it the fastest. Both searches share their potentials and their rules for sites, so they can miss the same path.", "Outside the rates, energies are electronic ones, extrapolated to no smearing, with no zero-point, thermal or entropy terms and no spin–orbit coupling. They hold for this slab and coverage, and the slab's size wasn't varied for this case.", "The face is one ideal slab, without steps, defects or impurities other than any that its description names, and it carries one such molecule in each cell.", "These are calculated steps on ideal slabs, and no forecast of whether or where a film grows, even where the methods agree. A rule that we built on such steps called 22 of 50 published cases of selective deposition rightly (44%), where always saying “no selectivity” gets 25."], "doubts": ["A real native oxide is disordered, can have Cu(II) at its top, and has the metal beneath it. This slab has none of those, and no Cu that lacks a bond."], "binding": {"value": {"quantity": "adsorption energy, which is negative where it binds. With its sign turned it's the barrier to desorption, if none lies in the way of adsorption", "eV": {"r²SCAN+rVV10": -1.49, "HSE06-D3(BJ)": -1.38, "optB88-vdW": -1.09, "rev-vdW-DF2": -0.9}, "agreement": "The slab's 4 methods with dispersion agree on the sign, and span 0.59 eV, or 40% of r²SCAN+rVV10's value."}, "relaxed_poses_above_the_lowest_in_r²SCAN+rVV10_eV": "0.00 (it reacted), 0.05, 0.05, 0.20, 0.20, 0.20, 0.33. These are the relaxations' own energies, before any search for a lower magnetic state.", "held_by": "1 bond between its Mo and the face's O, 2 bonds between its O and the face's Cu and 2 hydrogen bonds between its Br and the face's H", "shortest_distances_Å": {"its Mo to the face's O": 2.2, "its O to the face's Cu": 2.03, "its Br to the face's H": 2.45}, "its_most_stretched_bond": "Mo–O, by 8%", "states": {"the surface alone": {"bonded_neighbours_Å": {"Cu84": "O77 1.84, O100 1.85", "O101": "H117 0.97, Cu93 1.85, Cu85 1.85"}, "bader_charges_e": {"Cu84": 0.59, "O101": -1.16}, "gap_eV": {"r²SCAN+rVV10": 1.15, "HSE06-D3(BJ)": 2.39}, "band_edges_from_the_vacuum_eV": {"r²SCAN+rVV10": {"highest_filled": -4.15, "lowest_empty": -3.0}, "HSE06-D3(BJ)": {"highest_filled": -4.9, "lowest_empty": -2.5}}, "dipole_e_Å": 0.01}, "the free molecule": {"bonded_neighbours_Å": {"Mo121": "O123 1.68, O122 1.68, Br124 2.39, Br125 2.39", "O123": "Mo121 1.68"}, "bader_charges_e": {"Mo121": 2.33, "O123": -0.75}, "homo_lumo_gap_eV": {"r²SCAN+rVV10": 3.8, "HSE06-D3(BJ)": 4.56}}, "the bound molecule": {"bonded_neighbours_Å": {"Cu84": "O77 1.87, O100 1.87, O123 2.03, Cu89 2.78", "O101": "H117 0.97, Cu85 1.91, Cu93 1.95, Mo121 2.20", "Mo121": "O122 1.67, O123 1.80, O101 2.20, Br124 2.49, Br125 2.53", "O123": "Mo121 1.80, Cu84 2.03, Cu93 2.17"}, "bader_charges_e": {"Cu84": 0.83, "O101": -1.2, "Mo121": 2.25, "O123": -1.02, "sum over the atoms from the gas": -0.64}, "moments_muB": {"cell": 0.0, "Mo121": -0.55, "Cu84": 0.24}, "gap_eV": {"r²SCAN+rVV10": 0.28, "HSE06-D3(BJ)": 1.1}, "dipole_e_Å": -0.57}}, "vibrations": {"method": "r²SCAN+rVV10, harmonic, with imaginary wavenumbers written as negative", "moving_atoms": "HBr2MoO3", "zero_point_energy_less_the_reactants_eV": 0.01, "wavenumbers_per_cm": [3688, 1018, 815, 697, 667, 457, 406, 358, 333, 326, 240, 215, 189, 161, 114, 95, 79, 56, 53, 50, 27]}, "positions_Å": "O77 6.00 5.95 12.96; Cu84 5.74 4.41 14.00; Cu85 9.32 7.36 13.91; Cu89 2.97 4.51 13.83; Cu93 9.35 4.53 13.92; O100 5.31 2.92 15.04; O101 9.65 5.97 15.18; H117 10.50 6.16 15.62; Mo121 7.85 5.78 16.44; O122 8.53 4.85 17.65; O123 7.48 4.78 14.98; Br124 5.47 6.00 17.14; Br125 8.29 8.26 16.74"}, "notes_on_the_binding": ["In optB88-vdW the atoms' moments differ much from r²SCAN+rVV10's in the bound molecule.", "In rev-vdW-DF2 the atoms' moments differ much from r²SCAN+rVV10's in the bound molecule."], "reactions": [{"sort": "exchange of its Br with the face's O–H", "equation": "O–H* + MoO₂Br₂ → O–MoO₂Br* + HBr", "reacting_bonds": {"where_the_path's_search_began": "at an OH bonded to two Cu, with that group's own hydrogen", "bonds_to_form": ["H114–Br124", "Mo121–O98"], "bonds_to_break": ["O98–H114"], "bonds_free_to_break_or_stay": ["Mo121–Br124"]}, "outcome": "One saddle was found on the path.", "doubts": ["Some of these results are doubtful; see the notes after them."], "values": [{"quantity": "barrier, from the bound molecule to the highest saddle", "eV": {"r²SCAN+rVV10": 0.85, "HSE06-D3(BJ)": 0.76, "optB88-vdW": 0.65, "rev-vdW-DF2": 0.62}, "agreement": "The slab's 4 methods with dispersion span 0.23 eV, or 27% of r²SCAN+rVV10's value."}, {"quantity": "energy of the highest saddle, from the reactants apart", "eV": {"r²SCAN+rVV10": -0.64, "HSE06-D3(BJ)": -0.62, "optB88-vdW": -0.44, "rev-vdW-DF2": -0.28}, "agreement": "The slab's 4 methods with dispersion agree on the sign, and span 0.36 eV, or 56% of r²SCAN+rVV10's value."}, {"quantity": "reaction energy with all the products on the surface, from the reactants apart", "eV": {"r²SCAN+rVV10": -1.05, "HSE06-D3(BJ)": -1.2, "optB88-vdW": -0.95, "rev-vdW-DF2": -0.76}, "agreement": "The slab's 4 methods with dispersion agree on the sign, and span 0.44 eV, or 42% of r²SCAN+rVV10's value."}, {"quantity": "reaction energy with the by-product in the gas, from the reactants apart", "eV": {"r²SCAN+rVV10": -0.57, "HSE06-D3(BJ)": -0.66, "optB88-vdW": -0.48, "rev-vdW-DF2": -0.36}, "agreement": "The slab's 4 methods with dispersion agree on the sign, and span 0.30 eV, or 53% of r²SCAN+rVV10's value."}, {"quantity": "desorption energy of the by-product, which includes the surface's relaxation afterwards, with no barrier searched for", "eV": {"r²SCAN+rVV10": 0.48, "HSE06-D3(BJ)": 0.53, "optB88-vdW": 0.46, "rev-vdW-DF2": 0.39}, "agreement": "The slab's 4 methods with dispersion agree on the sign, and span 0.14 eV, or 29% of r²SCAN+rVV10's value."}], "states": [{"state": "the path's start", "is": "a minimum", "energy_eV": -1.4, "lengths_Å": {"H114–Br124": 3.05, "Mo121–O98": 2.23, "O98–H114": 0.97, "Mo121–Br124": 2.46}, "bonded_neighbours_Å": {"O98": "H114 0.97, Cu82 1.90, Cu90 1.95, Mo121 2.23", "H114": "O98 0.97", "Mo121": "O122 1.70, O123 1.79, O98 2.23, Br124 2.46, Br125 2.50", "Br124": "Mo121 2.46"}, "bader_charges_e": {"O98": -1.2, "H114": 0.6, "Mo121": 2.24, "Br124": -0.52, "sum over the atoms from the gas": -0.74}, "moments_muB": {"cell": 0.0, "Mo121": -0.6, "Cu81": 0.21}, "gap_eV": {"r²SCAN+rVV10": 0.22, "HSE06-D3(BJ)": 0.93}, "dipole_e_Å": -0.64, "other_bonds_since_the_reactants": "Cu81–O123 and Cu90–O123 formed"}, {"state": "the saddle", "is": "a saddle", "energy_eV": -0.64, "lengths_Å": {"H114–Br124": 1.79, "Mo121–O98": 1.97, "O98–H114": 1.12, "Mo121–Br124": 3.34}, "angles_deg": {"O98–H114–Br124": 159, "Mo121–Br124–H114": 44, "H114–O98–Mo121": 98, "Br124–Mo121–O98": 59}, "imaginary_wavenumber_per_cm": 78, "bonded_neighbours_Å": {"O98": "H114 1.12, Cu82 1.90, Cu90 1.92, Mo121 1.97", "H114": "O98 1.12, Br124 1.79", "Mo121": "O122 1.68, O123 1.71, O98 1.97, Br125 2.42", "Br124": "H114 1.79"}, "bader_charges_e": {"O98": -1.19, "H114": 0.53, "Mo121": 2.4, "Br124": -0.62}, "gap_eV": {"r²SCAN+rVV10": 0.42, "HSE06-D3(BJ)": 1.08}, "dipole_e_Å": -0.52}, {"state": "the path's end", "is": "a minimum", "energy_eV": -1.05, "lengths_Å": {"H114–Br124": 1.45, "Mo121–O98": 1.84, "O98–H114": 3.14, "Mo121–Br124": 4.16}, "bonded_neighbours_Å": {"O98": "Cu82 1.84, Cu90 1.84, Mo121 1.84", "H114": "Br124 1.45", "Mo121": "O123 1.70, O122 1.71, O98 1.84, Br125 2.45", "Br124": "H114 1.45"}, "bader_charges_e": {"O98": -1.1, "H114": 0.21, "Mo121": 2.43, "Br124": -0.22}, "gap_eV": {"r²SCAN+rVV10": 0.76, "HSE06-D3(BJ)": 1.56}, "dipole_e_Å": -0.4}, {"state": "the surface after the step", "is": "a minimum", "lengths_Å": {"Mo121–O98": 1.85}, "bonded_neighbours_Å": {"O98": "Cu82 1.84, Cu90 1.86, Mo121 1.85", "Mo121": "O122 1.69, O123 1.72, O98 1.85, Br125 2.44"}, "bader_charges_e": {"O98": -1.1, "Mo121": 2.44}, "gap_eV": {"r²SCAN+rVV10": 0.83, "HSE06-D3(BJ)": 1.67}, "band_edges_from_the_vacuum_eV": {"r²SCAN+rVV10": {"highest_filled": -4.62, "lowest_empty": -3.79}, "HSE06-D3(BJ)": {"highest_filled": -5.29, "lowest_empty": -3.62}}, "dipole_e_Å": -0.36}, {"state": "the leaving gas", "is": "a molecule of HBr", "lengths_Å": {"H114–Br124": 1.42}, "bonded_neighbours_Å": {"H114": "Br124 1.42", "Br124": "H114 1.42"}, "bader_charges_e": {"H114": 0.13, "Br124": -0.13}, "homo_lumo_gap_eV": {"r²SCAN+rVV10": 6.8, "HSE06-D3(BJ)": 7.32}}], "vibrations_at_its_top": {"method": "r²SCAN+rVV10, harmonic, with imaginary wavenumbers written as negative", "moving_atoms": "HBr2MoO3", "zero_point_energy_less_the_reactants_eV": -0.1, "wavenumbers_per_cm": [1441, 1027, 977, 935, 878, 546, 457, 389, 346, 300, 210, 168, 121, 112, 79, 63, 52, 46, 36, 13, -64]}, "positions_Å": {"the saddle": "Cu82 5.99 10.42 13.69; Cu90 6.12 7.64 13.77; O98 6.16 9.08 15.03; H114 7.15 9.08 15.55; Mo121 5.02 8.66 16.58; O122 5.13 9.80 17.81; O123 3.48 8.85 15.85; Br124 8.35 8.80 16.85; Br125 5.09 6.39 17.41", "the surface after the step": "Cu82 6.04 10.42 13.79; Cu90 6.10 7.62 13.79; O98 6.09 9.03 14.99; Mo121 5.04 8.57 16.43; O122 5.52 9.53 17.74; O123 3.40 8.93 16.06; Br125 5.28 6.22 17.04"}, "notes_on_the_results": {"doubts": ["A lower electronic state turned up at the path's start, and was relaxed there. The path itself was followed in a higher one."]}}, {"sort": "scission of its Mo–Br bond", "equation": "MoO₂Br₂ → MoO₂Br* + Br*, with one of the face's OH pulled off it and onto the Mo", "reacting_bonds": {"where_the_path's_search_began": "with the molecule's Mo brought to an OH bonded to two Cu, and its Br to a Cu atom bonded to two O, across the bond between those", "bonds_to_form": ["Mo121–O102", "Br125–Cu86"], "bonds_to_break": ["Mo121–Br125"], "bonds_free_to_break_or_stay": ["O102–Cu86"]}, "outcome": "Two saddles were found on the path.", "values": [{"quantity": "barrier, from the bound molecule to the highest saddle", "eV": {"r²SCAN+rVV10": 0.45, "HSE06-D3(BJ)": 0.47, "optB88-vdW": 0.34, "rev-vdW-DF2": 0.34}, "agreement": "The slab's 4 methods with dispersion span 0.13 eV, or 29% of r²SCAN+rVV10's value."}, {"quantity": "energy of the highest saddle, from the reactants apart", "eV": {"r²SCAN+rVV10": -1.04, "HSE06-D3(BJ)": -0.91, "optB88-vdW": -0.75, "rev-vdW-DF2": -0.57}, "agreement": "The slab's 4 methods with dispersion agree on the sign, and span 0.47 eV, or 45% of r²SCAN+rVV10's value."}, {"quantity": "reaction energy with all the products on the surface, from the reactants apart", "eV": {"r²SCAN+rVV10": -1.87, "HSE06-D3(BJ)": -2.13, "optB88-vdW": -1.64, "rev-vdW-DF2": -1.5}, "agreement": "The slab's 4 methods with dispersion agree on the sign, and span 0.63 eV, or 34% of r²SCAN+rVV10's value."}], "states": [{"state": "saddle 1", "is": "a saddle", "energy_eV": -1.04, "lengths_Å": {"Mo121–O102": 2.09, "Br125–Cu86": 2.64, "Mo121–Br125": 2.57, "O102–Cu86": 2.34}, "angles_deg": {"Br125–Mo121–O102": 77, "Cu86–O102–Mo121": 102, "Mo121–Br125–Cu86": 83, "O102–Cu86–Br125": 72}, "imaginary_wavenumber_per_cm": 82, "bonded_neighbours_Å": {"Cu86": "O75 1.94, Cu94 2.49, Cu62 2.57, Cu91 2.69, Cu70 2.76, Br125 2.64", "O102": "H118 0.97, Cu94 1.95, Mo121 2.09", "Mo121": "O123 1.68, O122 1.73, O102 2.09, Br124 2.53, Br125 2.57", "Br125": "Mo121 2.57, Cu86 2.64"}, "bader_charges_e": {"Cu86": 0.52, "O102": -1.22, "Mo121": 2.38, "Br125": -0.51, "sum over the atoms from the gas": -0.33}, "gap_eV": {"r²SCAN+rVV10": 0.41, "HSE06-D3(BJ)": 1.13}, "dipole_e_Å": -0.52}, {"state": "the path's end", "is": "a minimum", "energy_eV": -1.87, "lengths_Å": {"Mo121–O102": 1.87, "Br125–Cu86": 2.3, "Mo121–Br125": 5.47, "O102–Cu86": 6.62}, "bonded_neighbours_Å": {"Cu86": "O75 1.88, Br125 2.30, Cu94 2.57, Cu62 2.71, Cu70 2.72", "O102": "H118 0.99, Mo121 1.87", "Mo121": "O123 1.68, O122 1.71, O102 1.87, O104 2.38, Br124 2.49", "Br125": "Cu94 2.29, Cu86 2.30"}, "bader_charges_e": {"Cu86": 0.48, "O102": -1.13, "Mo121": 2.57, "Br125": -0.46, "sum over the atoms from the gas": -0.07}, "gap_eV": {"r²SCAN+rVV10": 1.12, "HSE06-D3(BJ)": 2.32}, "dipole_e_Å": -0.71, "other_bonds_since_the_reactants": "Cu94–Br125 and O104–Mo121 formed, and Cu94–O102 parted"}]}, {"sort": "addition of the face's O–H to its oxo ligand", "equation": "O–H* + MoO₂Br₂ → O–MoOBr₂(OH)*", "reacting_bonds": {"where_the_path's_search_began": "at an OH bonded to two Cu, with that group's own hydrogen", "bonds_to_form": ["H118–O122", "Mo121–O102"], "bonds_to_break": ["O102–H118"]}, "outcome": "One saddle was found on the path. The product has a lower form, which a learned potential found and DFT relaxed, and the way to it wasn't calculated. The reaction energy is that form's.", "values": [{"quantity": "barrier, from the bound molecule to the highest saddle", "eV": {"r²SCAN+rVV10": 1.17, "HSE06-D3(BJ)": 1.32, "optB88-vdW": 1.07, "rev-vdW-DF2": 1.05}, "agreement": "The slab's 4 methods with dispersion span 0.27 eV, or 23% of r²SCAN+rVV10's value."}, {"quantity": "energy of the highest saddle, from the reactants apart", "eV": {"r²SCAN+rVV10": -0.32, "HSE06-D3(BJ)": -0.05, "optB88-vdW": -0.02, "rev-vdW-DF2": 0.15}, "agreement": "The slab's 4 methods with dispersion disagree on the sign, and span 0.47 eV, or 147% of r²SCAN+rVV10's value."}, {"quantity": "reaction energy with all the products on the surface, from the reactants apart", "eV": {"r²SCAN+rVV10": -1.92, "HSE06-D3(BJ)": -1.81, "optB88-vdW": -1.38, "rev-vdW-DF2": -1.18}, "agreement": "The slab's 4 methods with dispersion agree on the sign, and span 0.74 eV, or 39% of r²SCAN+rVV10's value."}], "notes": ["HSE06-D3(BJ)'s values are less sure, since the program warned of the path's end (gap may close)."], "states": [{"state": "the saddle", "is": "a saddle", "energy_eV": -0.32, "lengths_Å": {"H118–O122": 1.23, "Mo121–O102": 2.27, "O102–H118": 1.21}, "angles_deg": {"O102–H118–O122": 141, "H118–O102–Mo121": 66}, "imaginary_wavenumber_per_cm": 1405, "bonded_neighbours_Å": {"O102": "H118 1.21, Cu94 1.83, Cu86 1.84, Mo121 2.27", "H118": "O102 1.21, O122 1.23, Mo121 2.09", "Mo121": "O123 1.74, O122 1.80, O102 2.27, H118 2.09, Br124 2.44, Br125 2.50", "O122": "H118 1.23, Mo121 1.80"}, "bader_charges_e": {"O102": -1.2, "H118": 0.61, "Mo121": 2.2, "O122": -0.99, "sum over the atoms from the gas": -0.79}, "moments_muB": {"cell": 0.0, "Mo121": -0.74, "Cu85": 0.11}, "gap_eV": {"r²SCAN+rVV10": 0.11, "HSE06-D3(BJ)": 0.51}, "dipole_e_Å": -0.95}, {"state": "the settled product", "bonded_neighbours_Å": {"O102": "Cu86 1.84, Cu94 1.88, Mo121 1.93", "H118": "O122 0.97", "Mo121": "O123 1.66, O102 1.93, O122 1.98, Br124 2.53, Br125 2.62", "O122": "H118 0.97, Mo121 1.98, Cu94 2.20"}, "bader_charges_e": {"O102": -1.11, "H118": 0.61, "Mo121": 2.27, "O122": -1.21}, "moments_muB": {"cell": 0.0, "Mo121": -0.83, "Cu94": 0.16}, "gap_eV": {"r²SCAN+rVV10": 0.13, "HSE06-D3(BJ)": 0.62}, "dipole_e_Å": -0.83}]}], "rates": {"about": "Rates are by transition-state theory, from each named method's energies on r²SCAN+rVV10's structures, with a value for each temperature. The spread is the range of the methods' logarithms. rev-vdW-DF2 and optB88-vdW are close kin, so their agreement shows little. Gases are ideal, with their translation, rigid rotation, symmetry number and spin. Calculated vibrations are r²SCAN+rVV10's harmonic ones, of the whole molecule and of the surface's light atoms that it engages. A small imaginary one counts as real, and any under 50 cm⁻¹ is raised to that. Estimated vibrations come from a rule of ours, which turns a gas's rigid motions into soft vibrations and is fitted to calculated ones, so their prefactors are only typical ones. On 919 calculated states, most of them outside that fit, it misses the free energy's thermal part by 12% on average (about 13-fold in a rate at 280 °C), and by far more with bulky ligands, so it's shifted to match a like calculated state where there is one. Every site is taken to cover 0.2 nm², to match the calculated one, to ignore its neighbours and to trap each molecule that strikes it while it's empty. Desorption follows from that by detailed balance. “At once” marks a constant over kT/h, about 10¹³ s⁻¹, where this theory fails and no spread is given. A reaction's rate is how fast an unreacted site is converted for good, if that were its only reaction. A product can fall back until its by-product leaves, or until a further step uses it up, which is assumed to take a second. Only the time that a site spends unreacted is counted, so a rate can exceed that step's. The rate includes the wait for a molecule, so it can't exceed the collisions, and methods that all reach that limit may still differ on the barrier. Tunnelling, other conformers and a weakly bound molecule's free gliding are left out, so the spread isn't the whole error. These are single steps on an ideal face, and not rates of growth.", "celsius": [150, 250, 350, 450], "gas_pressure_Pa": 10, "log10_collisions_with_a_site_per_second": [4.2, 4.1, 4.1, 4.1], "the_whole_molecule": {"vibrations": "calculated", "entropy_of_adsorption_J_per_mol_K_at_250_C_and_1_bar": -187, "desorption": {"log10_prefactor_per_second_at_250_C": 17.7, "arrhenius_activation_energy_eV_at_250_C": {"r²SCAN+rVV10": 1.39, "rev-vdW-DF2": 0.8, "optB88-vdW": 0.99, "HSE06-D3(BJ)": 1.28}, "log10_rate_constant_per_second": {"r²SCAN+rVV10": [1.1, 4.3, 6.4, 8.0], "rev-vdW-DF2": [8.1, 10.0, 11.2, 12.1], "optB88-vdW": [5.9, 8.2, 9.7, 10.7], "HSE06-D3(BJ)": [2.5, 5.4, 7.4, 8.7], "spread": [7.0, 5.7, 4.8, 4.1]}}, "log10_share_of_sites_taken_if_it_did_not_react": {"r²SCAN+rVV10": [0.0, -0.4, -2.3, -3.9], "rev-vdW-DF2": [-4.0, -5.9, -7.1, -8.0], "optB88-vdW": [-1.7, -4.0, -5.6, -6.7], "HSE06-D3(BJ)": [0.0, -1.3, -3.3, -4.7], "spread": [4.0, 5.5, 4.8, 4.1]}}, "reactions": [{"equation": "O–H* + MoO₂Br₂ → O–MoO₂Br* + HBr", "vibrations": "calculated", "over_its_transition_state_from_the_bound_molecule": {"log10_prefactor_per_second_at_250_C": 13.0, "arrhenius_activation_energy_eV_at_250_C": {"r²SCAN+rVV10": 0.74, "rev-vdW-DF2": 0.51, "optB88-vdW": 0.54, "HSE06-D3(BJ)": 0.65}, "log10_rate_constant_per_second": {"r²SCAN+rVV10": [4.1, 5.8, 7.0, 7.8], "rev-vdW-DF2": [6.9, 8.0, 8.8, 9.4], "optB88-vdW": [6.5, 7.8, 8.6, 9.2], "HSE06-D3(BJ)": [5.3, 6.7, 7.7, 8.5], "spread": [2.8, 2.2, 1.8, 1.6]}}, "log10_reverse_rate_constant_per_second": {"r²SCAN+rVV10": [7.0, 7.9, 8.4, 8.9], "rev-vdW-DF2": [6.2, 7.2, 7.9, 8.4], "optB88-vdW": [5.8, 6.9, 7.7, 8.2], "HSE06-D3(BJ)": [5.0, 6.2, 7.1, 7.7], "spread": [2.0, 1.7, 1.3, 1.2]}, "desorption_of_its_by_product": {"log10_prefactor_per_second_at_250_C": 14.9, "arrhenius_activation_energy_eV_at_250_C": {"r²SCAN+rVV10": 0.4, "rev-vdW-DF2": 0.31, "optB88-vdW": 0.38, "HSE06-D3(BJ)": 0.45}, "log10_rate_constant_per_second": {"r²SCAN+rVV10": [10.2, 11.1, 11.7, 12.1], "rev-vdW-DF2": [11.2, 11.9, 12.4, 12.7], "optB88-vdW": [10.4, 11.3, 11.8, 12.2], "HSE06-D3(BJ)": [9.5, 10.6, 11.2, 11.7], "spread": [1.7, 1.3, 1.2, 1.0]}}, "log10_chance_that_a_colliding_molecule_reacts_before_it_leaves": {"r²SCAN+rVV10": [0.0, 0.0, -0.1, -0.4], "rev-vdW-DF2": [-1.3, -2.0, -2.4, -2.7], "optB88-vdW": [-0.1, -0.5, -1.1, -1.6], "HSE06-D3(BJ)": [0.0, 0.0, -0.2, -0.5], "spread": [1.3, 2.0, 2.3, 2.3]}, "log10_rate_per_site_per_second_if_it_were_the_only_reaction": {"r²SCAN+rVV10": [3.8, 4.1, 4.0, 3.7], "rev-vdW-DF2": [2.9, 2.2, 1.7, 1.4], "optB88-vdW": [4.1, 3.6, 3.0, 2.5], "HSE06-D3(BJ)": [4.1, 4.1, 3.9, 3.6], "spread": [1.2, 1.9, 2.3, 2.3]}}, {"equation": "MoO₂Br₂ → MoO₂Br* + Br*, with one of the face's OH pulled off it and onto the Mo", "note": "By r²SCAN+rVV10 at 250 °C its product mostly falls back, so its rate rests on the assumed further step, and would be higher if that is quicker.", "vibrations": "calculated", "over_its_transition_state_from_the_bound_molecule": {"log10_prefactor_per_second_at_250_C": 12.8, "arrhenius_activation_energy_eV_at_250_C": {"r²SCAN+rVV10": 0.44, "rev-vdW-DF2": 0.32, "optB88-vdW": 0.33, "HSE06-D3(BJ)": 0.46}, "log10_rate_constant_per_second": {"r²SCAN+rVV10": [7.6, 8.6, 9.3, 9.8], "rev-vdW-DF2": [9.0, 9.7, 10.2, 10.6], "optB88-vdW": [8.9, 9.7, 10.2, 10.5], "HSE06-D3(BJ)": [7.4, 8.4, 9.1, 9.6], "spread": [1.6, 1.3, 1.1, 1.0]}}, "log10_reverse_rate_constant_per_second": {"r²SCAN+rVV10": [2.8, 4.6, 5.9, 6.8], "rev-vdW-DF2": [1.5, 3.6, 5.0, 6.1], "optB88-vdW": [1.9, 4.0, 5.3, 6.3], "HSE06-D3(BJ)": [-2.0, 0.8, 2.7, 4.0], "spread": [4.8, 3.8, 3.2, 2.8]}, "log10_rate_of_first_reaching_its_product_per_site_per_second": {"r²SCAN+rVV10": [4.2, 4.1, 4.1, 4.1], "rev-vdW-DF2": [4.1, 3.7, 3.1, 2.6], "optB88-vdW": [4.2, 4.1, 4.0, 3.6], "HSE06-D3(BJ)": [4.2, 4.1, 4.1, 4.0], "spread": [0.1, 0.4, 1.0, 1.5]}, "log10_rate_per_site_per_second_if_it_were_the_only_reaction": {"r²SCAN+rVV10": [4.1, 3.5, 1.1, -0.9], "rev-vdW-DF2": [3.4, 0.3, -1.9, -3.5], "optB88-vdW": [4.1, 1.7, -0.7, -2.5], "HSE06-D3(BJ)": [4.2, 4.1, 3.1, 0.9], "spread": [0.8, 3.8, 5.0, 4.4]}}, {"equation": "O–H* + MoO₂Br₂ → O–MoOBr₂(OH)*", "note": "By r²SCAN+rVV10 at 450 °C its product mostly falls back, so its rate rests on the assumed further step, and would be higher if that is quicker.", "vibrations": "calculated and estimated", "over_its_transition_state_from_the_bound_molecule": {"log10_prefactor_per_second_at_250_C": 12.8, "log10_rate_constant_per_second": {"r²SCAN+rVV10": [-0.3, 2.2, 3.9, 5.2], "rev-vdW-DF2": [1.1, 3.4, 4.9, 6.0], "optB88-vdW": [0.8, 3.1, 4.7, 5.8], "HSE06-D3(BJ)": [-2.1, 0.7, 2.7, 4.1], "spread": [3.2, 2.7, 2.2, 1.9]}}, "log10_rate_per_site_per_second_if_it_were_the_only_reaction": {"r²SCAN+rVV10": [-0.3, 1.8, 1.2, -0.5], "rev-vdW-DF2": [-2.8, -2.9, -4.5, -5.7], "optB88-vdW": [-0.9, -1.1, -2.8, -4.3], "HSE06-D3(BJ)": [-2.1, -0.6, -0.6, -1.4], "spread": [2.5, 4.7, 5.7, 5.2]}}]}, "notes_on_the_results": {"doubts": ["In r²SCAN+rVV10 both the bound molecule and the face have gained spin, so an electron has probably moved between them, and the binding includes that."]}, "run_times": ["placing of the adsorbate's starts, by geometry alone: 2 s on 4 vCPUs (Intel Xeon).", "relaxations with a learned potential, and not DFT, 2 runs (125 atoms): 2 to 22 s each on one shared H100.", "anneals by molecular dynamics, and relaxations with a learned potential, and not DFT, 4 runs (123 to 125 atoms): 15 to 75 s each on one shared H100.", "search for poses with the learned potential PET-MAD-S 1.6.0 and D3 (125 atoms): 1,214 s on 16 vCPUs (AMD EPYC).", "r²SCAN+rVV10 relaxation, with the learned potential PET-MAD choosing the steps, 18 runs (120 to 125 atoms): 52 to 1,041 s each on 16 vCPUs (AMD EPYC, Intel Xeon).", "r²SCAN+rVV10 single point, with a search for lower electronic states, 26 runs (120 to 125 atoms): 100 to 899 s each on 16 vCPUs (AMD EPYC, Intel Xeon).", "r²SCAN+rVV10 relaxation of a molecule in the DFT code, with the learned potential PET-MAD choosing the steps, 2 runs (2 to 5 atoms): 19 to 91 s each on 8 vCPUs (AMD EPYC, Intel Xeon).", "r²SCAN+rVV10 single point of a molecule in the DFT code, with a search for lower electronic states, 2 runs (2 to 5 atoms): 51 to 58 s each on 8 vCPUs (Intel Xeon).", "search for the step's paths with the learned potential PET-MAD and D3(BJ), 3 runs (125 atoms): 2,646 to 4,156 s each on 32 vCPUs (AMD EPYC).", "first guesses at the step's saddles with the learned potential PET-MAD and D3(BJ), 3 runs (125 atoms): 272 to 382 s each on 16 vCPUs (AMD EPYC).", "searches for saddles and their ends with a learned potential, and not DFT, 9 runs (125 atoms): 13 to 177 s each on one shared H100.", "turning groups about their bonds, with no energies, 3 runs: 2 s each on 4 vCPUs (AMD EPYC).", "checks of the proposed structures with the learned potential PET-MAD and D3(BJ), 3 runs (125 atoms): 390 to 652 s each on 8 vCPUs (AMD EPYC).", "r²SCAN+rVV10 search for saddles and their ends in the DFT code, with the learned potential PET-MAD choosing the steps, 4 runs (125 atoms): 3,112 to 9,233 s each on 32 vCPUs (Intel Xeon).", "rev-vdW-DF2 single point of a molecule in the DFT code, with a search for lower electronic states, 2 runs (2 to 5 atoms): 26 to 70 s each on 8 vCPUs (AMD EPYC, Intel Xeon).", "optB88-vdW single point of a molecule in the DFT code, with a search for lower electronic states, 2 runs (2 to 5 atoms): 45 to 60 s each on 8 vCPUs (Intel Xeon).", "HSE06-D3(BJ) single point of a molecule in the DFT code, with a search for lower electronic states, 2 runs (2 to 5 atoms): 30 to 53 s each on 8 vCPUs (Intel Xeon).", "rev-vdW-DF2 single point, with a search for lower electronic states, 3 runs (120 to 125 atoms): 45 to 170 s each on 16 vCPUs (AMD EPYC).", "optB88-vdW single point, with a search for lower electronic states, 3 runs (120 to 125 atoms): 45 to 388 s each on 16 vCPUs (AMD EPYC, Intel Xeon).", "HSE06-D3(BJ) single point, with a search for lower electronic states (120 atoms): 27 s on one H100.", "rev-vdW-DF2 single points on 4 structures in the DFT code, with a search for lower electronic states, 2 runs (125 atoms): 351 to 418 s each on 16 vCPUs (AMD EPYC, Intel Xeon).", "optB88-vdW single points on 4 structures in the DFT code, with a search for lower electronic states, 2 runs (125 atoms): 1,152 to 1,507 s each on 16 vCPUs (Intel Xeon).", "HSE06-D3(BJ) single points on 4 structures in the DFT code, with a search for lower electronic states, 2 runs (125 atoms): 2,747 to 3,892 s each on 16 vCPUs (AMD EPYC, Intel Xeon).", "HSE06-D3(BJ) single point, with a search for lower electronic states, 2 runs (125 atoms): 895 to 1,061 s each on 16 vCPUs (AMD EPYC).", "rev-vdW-DF2 single points on 3 structures in the DFT code, with a search for lower electronic states (125 atoms): 455 s on 16 vCPUs (AMD EPYC).", "optB88-vdW single points on 3 structures in the DFT code, with a search for lower electronic states (125 atoms): 439 s on 16 vCPUs (AMD EPYC).", "HSE06-D3(BJ) single points on 3 structures in the DFT code, with a search for lower electronic states (125 atoms): 2,971 s on 16 vCPUs (AMD EPYC).", "r²SCAN+rVV10 force constants by finite differences in the DFT code, 12 runs (120 to 125 atoms): 183 to 2,609 s each on 16 vCPUs (AMD EPYC, Intel Xeon).", "r²SCAN+rVV10 force constants by finite differences in the DFT code, 2 runs (2 to 5 atoms): 85 to 104 s each on 8 vCPUs (AMD EPYC, Intel Xeon)."]}